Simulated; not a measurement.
{"formula": "Li2AcPuF8", "space_group": "I-4", "property": "effective masses", "method": {"name": "r²SCAN without spin–orbit coupling or phonons, as the bare bands' conductivity masses, averaged over each edge's carriers at 300 K", "program": "The DFT code and BoltzTraP2 26.3.1"}, "notes": ["A carrier's mass is the harmonic mean over directions.", "The distance to the next band is the least at one k-point, among the states within 0.1 eV of the edge.", "The masses are averaged over magnetic domains.", "A density-of-states mass is that of one band with both spins which would hold as many carriers.", "The moments are held in their order, which a real crystal may have lost at 300 K. Another order, even of nearly the same energy, can halve or double a heavy mass.", "Values are capped at 50 mₑ. A heavier mass is only rough, and the interpolation's noise can make it far too light.", "In reality an actinide's 5f bands are much changed by spin–orbit coupling and by correlation, which are left out, so the figures for any edge that is made of them are only a rough guide.", "Coordinates of k are in the reciprocal axes of the conventional cell.", "The remaining notes are on the crystal's structure and ground state.", "A partly filled 5f shell has several states in r²SCAN, and a calculation can end in one that is up to 0.1 eV per atom above the lowest, with another gap and another ranking of the magnetic orders.", "r²SCAN puts the filled 5f levels of plutonium too high and the empty ones too low, so the real gap may be much wider than r²SCAN's, as it was by 1.5 to 2 eV in our tests of three dioxides.", "The ground state's two gaps alone don't show whether spin–orbit coupling has inverted the bands.", "With spin–orbit coupling a gap in r²SCAN is usually too narrow, unless the bands are inverted, so it needn't be nearer the real one than the gap without.", "r²SCAN can choose the wrong magnetic order, or give one to a crystal that really has none."], "caution": "Some of these results are doubtful; see the notes after them.", "structure": {"cell": {"a": 5.332, "c": 11.782}, "sites": [["Li", "2a", 0, 0, 0], ["Li", "2c", 0, 0.5, 0.25], ["Ac", "2b", 0, 0, 0.5], ["Pu", "2d", 0, 0.5, 0.75], ["F", "8g", 0.1406, 0.2689, 0.916], ["F", "8g", 0.1585, 0.7713, 0.3263]], "relaxed_in": "r²SCAN", "starting_structure": "a calculated one from the Alexandria database"}, "values": {"electron_mass_mₑ": "over 50", "electron_masses_by_direction_mₑ": {"in the ab plane": "over 50", "along c": "over 50"}, "electron_density_of_states_mass_mₑ": 34, "effective_density_of_conduction_states_at_300_K_per_cm3": 5.1e+21, "conduction_bottom_at": "zone-boundary point k = (0, 0, 1)", "distance_to_the_next_conduction_band_of_its_spin_eV": 0.12, "distance_to_the_conduction_bottom_of_the_other_spin_eV": 1.62, "hole_mass_mₑ": "over 50", "hole_masses_by_direction_mₑ": {"in the ab plane": "over 50", "along c": "over 50"}, "hole_density_of_states_mass_mₑ": 35, "effective_density_of_valence_states_at_300_K_per_cm3": 5.1e+21, "valence_top_at": "zone-boundary point k = (0.5, 0, 0.5)", "distance_to_the_next_valence_band_of_its_spin_eV": 0.32, "distance_to_the_valence_top_of_the_other_spin_eV": "over 3"}, "ground_state": {"method": "r²SCAN", "program": "dft", "energy_above_hull_meV_per_atom": 64, "magnetic_order": "ferromagnetic", "kind_of_order_is_decided_in_this_method": false}, "notes_on_the_results": {"notes": ["Spin–orbit coupling, which is left out, takes much of r²SCAN's gap, so the real masses may be far from these, and even several times lighter.", "The conduction band comes within 0.02 eV of its bottom at the zone-boundary point k = (0.5, 0, 0.5) too.", "Electrons, whose edge lies at the zone-boundary point k = (0, 0, 1): 3500 mₑ in the ab plane and 9800 along c, with a harmonic mean of 4500. Their band comes within 0.02 eV of that edge at the zone-boundary point k = (0.5, 0, 0.5), where the gap counts as direct. Their density-of-states mass, that of one band with both spins which would hold as many carriers as all their valleys do, is 34.5 mₑ. At the edge's own wavevector, the next band of its spin lies 0.14 eV higher. Among the states within 0.1 eV of the edge, that vertical distance falls to about 0.12 eV. The other spin's edge lies about 1.62 eV higher.", "Holes, whose edge lies at the zone-boundary point k = (0.5, 0, 0.5): 3000 mₑ in the ab plane and 42000 along c, with a harmonic mean of 4300. Their density-of-states mass, that of one band with both spins which would hold as many carriers as all their valleys do, is 34.7 mₑ. At the edge's own wavevector, the next band of its spin lies 0.33 eV lower. Among the states within 0.1 eV of the edge, that vertical distance falls to about 0.32 eV. The other spin's edge lies about 4.79 eV lower.", "The gap of these bands, 1.01 eV, is well under HSE06's, 3.72, so their edges may be other states than the real ones, or have other shapes.", "The remaining notes are on the crystal's structure and ground state.", "The ground state's moments on plutonium are the spins alone, without the orbital moments that spin–orbit coupling brings. The real moments on plutonium, and their order, may be quite different, or they may vanish.", "The magnetic order is undecided, since the lowest states are too close to rank with confidence.", "A distortion to a lower symmetry strains the crystal by up to 0.4% and shifts atoms by up to 0.03 Å, which is averaged out in the structure that is given."], "on_the_method": {"known_error": "We have no test on magnets or on bands as narrow as its electrons' and holes', whose masses depend strongly on the functional, and whose real carriers often hop as small polarons."}}, "run_times": {"this_property": ["r²SCAN single point with band energies, 5 runs (12 atoms, 245 k-points, spin-polarised): from 49 s (bands at 1 k-point) to 2.1 min (bands at 103 k-points) on 16 vCPUs, summing to 6.0 min.", "BoltzTraP2, band interpolation and Boltzmann transport (12 atoms, 5 bands, 103 irreducible k-points): 4 s on 4 vCPUs (AMD EPYC).", "Together these used 96 vCPU-minutes."]}}